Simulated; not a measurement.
{"formula": "RhSbSe4", "space_group": "C2/m", "property": "large polarons", "method": {"name": "r²SCAN+rVV10, by Fröhlich's model and Feynman's solution of it, from the band masses, the Born charges and the vibrations at Γ, with the response to a field in r²SCAN", "program": "dft", "known_error": "In our tests on six simple semiconductors and halides, the electrons' coupling lay within 20% of the value that follows from measurements in five (listed by Devreese, arXiv:cond-mat/0004497) and was half of it in CuCl (whose measured phonon we took from memory), and holes, edges of d or f bands and compounds of Pb, Bi or Po weren't tested."}, "notes": ["Spin–orbit coupling is left out. Where an edge is made of the levels of Sb or Se, other than s levels, it can change that carrier's mass severalfold, and the other values change with the mass.", "Masses are in electron masses, at the polar phonons' energy from each band edge, and α is the Fröhlich coupling. The model leaves out short-range forces, which can trap a carrier whatever its α.", "Here k is in the reciprocal vectors of the cell that is given."], "caution": "Some of these results are doubtful; see the notes after them.", "values": {"electron_frohlich_coupling": 0.612, "electron_polaron_binding_meV": 12, "electron_polaron_mass_m_e": 1.8, "hole_frohlich_coupling": 0.398, "hole_polaron_binding_meV": 7.7, "hole_polaron_mass_m_e": 0.42, "mean_longitudinal_polar_phonon_meV": 19}, "structure": {"cell": {"a": 11.935, "b": 3.738, "c": 6.463, "beta": 100.68}, "sites": [["Rh", "2a", 0, 0, 0], ["Sb", "2d", 0, 0.5, 0.5], ["Se", "4i", 0.1279, 0, 0.3518], ["Se", "4i", 0.3839, 0, 0.1098]], "relaxed_in": "r²SCAN+rVV10", "starting_structure": "a calculated one from the Alexandria database"}, "ground_state": {"method": "r²SCAN+rVV10", "program": "dft", "energy_above_hull_meV_per_atom": 0, "magnetic_order": "none"}, "notes_on_the_results": {"notes": ["ε∞ is 13.53 and ε₀ is 17.9, and 1/ε∞ − 1/ε₀, as a mean over directions, is 0.0165. The longitudinal polar modes that screen most lie between 12 and 30 meV.", "Electrons, at the zone-boundary point k = (0.5, 0.5, −0.5): the conductivity mass is 1.6, and α uses ⟨√m⟩² = 1.8. Summed over the polar modes, α is 0.61, and with a mean phonon of 19 meV the length √(ħ/2mω) is 10.5 Å. The polaron is bound by 11.7 meV, and its mass is 1.8. With the band's anisotropy, the coupling is taken to add to the polaron's mass as α = 0.68 would in a round band. By direction and band, the masses run from about 0.92 to 4.6 or more, so one mass stands for them only roughly.", "Holes, at Γ: the conductivity mass is 0.37, and α uses ⟨√m⟩² = 0.67. Summed over the polar modes, α is 0.40, and with a mean phonon of 19 meV the length √(ħ/2mω) is 17.2 Å. The polaron is bound by 7.7 meV, and its mass is 0.42. With the band's anisotropy, the coupling is taken to add to the polaron's mass as α = 0.72 would in a round band. By direction and band, the masses run from about 0.12 to 5.1 or more, so one mass stands for them only roughly.", "With so narrow a calculated gap, ε∞ and a light band's mass can be far off, and the polarons' values with them.", "The remaining notes are on the crystal's structure and ground state.", "In r²SCAN+rVV10, a gap as narrow as this crystal's is often half the real one, or less."]}, "run_times": {"this_property": ["r²SCAN+rVV10 finite-difference Γ-point phonons with their ground state (6 atoms, 288 k-points): 88 s on 16 vCPUs (Intel Xeon).", "r²SCAN DFPT permittivity and Born charges with their ground state (6 atoms, 288 k-points, further k-points of its own for the field's response): 47 s on 16 vCPUs (AMD EPYC).", "r²SCAN+rVV10 single point with band energies (6 atoms, 160 k-points, bands at 189 k-points): 14 s on 16 vCPUs (Intel Xeon).", "r²SCAN+rVV10 single point with band energies (6 atoms, 160 k-points, bands at 105 k-points): 17 s on 4 vCPUs (Intel Xeon).", "Together these used 41 vCPU-minutes."]}}